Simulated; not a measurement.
{"formula": "Nb3Sb2Te5", "space_group": "I-43m", "property": "spin–orbit splittings at the band edges", "method": {"name": "r²SCAN with spin–orbit coupling", "program": "dft", "known_error": "In our tests on 11 semiconductors with no atom heavier than tellurium, r²SCAN's split-off energies were typically 5% under the measured ones (in Carrier and Wei, arXiv:cond-mat/0403409), while its gaps are usually too narrow, and its spin splittings have had only one test against measurement (Sakano et al., arXiv:1205.3005)."}, "notes": ["The bands, and so the gap, were made self-consistent with spin–orbit coupling, with no atom moved.", "Coordinates of k are in the reciprocal axes of the conventional cell."], "caution": "The crystal's structure or ground state is in some doubt; see the notes after the results.", "values": {"r²SCAN_gap_without_the_coupling_eV": 1.05, "r²SCAN_gap_with_the_coupling_eV": 0.97, "valence_top_at": "near k = (0.92, 0.08, 0)", "conduction_bottom_at": "P", "valence_spin_splitting_meV": 14, "conduction_spin_splitting_meV": 0}, "structure": {"cell": {"a": 9.892}, "sites": [["Nb", "12e", 0.3429, 0, 0], ["Sb", "8c", 0.1659, 0.1659, 0.1659], ["Te", "8c", 0.3368, 0.3368, 0.3368], ["Te", "12d", 0.25, 0.5, 0]], "relaxed_in": "r²SCAN", "starting_structure": "a calculated one from the Materials Project"}, "ground_state": {"method": "r²SCAN", "program": "dft", "energy_above_hull_meV_per_atom": 6, "magnetic_order": "none"}, "notes_on_the_results": {"notes": ["Without the coupling, neither edge is a threefold level that lies clear of the other bands, so no split-off energy is given.", "Spins at the valence edge: the band's two branches lie 14 meV apart. The edge lies 0.075 Å⁻¹ from H, where time reversal makes them meet, and 6.2 meV higher than the band there. At H the level is fourfold, or nearly, so no one linear coefficient describes it. In the directions that were tried, a step of 0.004 Å⁻¹ parts the two levels nearest the gap as an α of up to 0.06 eV Å would, which doesn't count.", "Spins at the conduction edge: the band's two branches lie within 1 meV of each other. The edge is a valley away from the k-points at which time reversal makes them meet, so it has no linear coefficient. Of such points the band comes nearest to the edge at N, 59 meV higher, near which its branches part by 2αk, with α of 0.06 eV Å across [0 0 1] and next to nothing along it.", "The remaining notes are on the crystal's structure and ground state.", "Without spin–orbit coupling, a narrow gap in r²SCAN of a compound of Sb, Te, Hg or Tl can be too wide as well as too narrow."]}, "run_times": {"this_property": ["r²SCAN+SOC single point with band energies (20 atoms, 3×3×3 k-mesh, with a search for the band edges over many further k-points): 87 s on 16 vCPUs (AMD EPYC)."]}}